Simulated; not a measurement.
{"formula": "Ba2AuBi2", "space_group": "C2/m", "property": "band gap", "method": {"name": "HSE06, without phonons or spin–orbit coupling, but for the values that name the coupling", "program": "dft", "known_error": "In our tests HSE06 closed several narrow gaps, of up to 0.3 eV, and an optical one of 0.75 eV. A zero can also be false where the real crystal has a lower symmetry."}, "values": {"band_gap_eV": 0.0, "band_gap_with_spin_orbit_eV": 0.0}, "structure": {"cell": {"a": 12.693, "b": 4.84, "c": 12.647, "beta": 112.06}, "sites": [["Ba", "4i", 0.0715, 0, 0.3968], ["Ba", "4i", 0.3119, 0, 0.8508], ["Au", "4i", 0.422, 0, 0.1901], ["Bi", "4i", 0.0642, 0, 0.92], ["Bi", "4i", 0.3348, 0, 0.3645]], "relaxed_in": "r²SCAN+rVV10", "starting_structure": "a calculated one from the Alexandria database"}, "ground_state": {"method": "r²SCAN+rVV10", "program": "dft", "energy_above_hull_meV_per_atom": 60, "band_gap_eV": 0.0, "band_gap_with_spin_orbit_eV": 0.0, "magnetic_order": "none"}, "notes_on_the_results": {"notes": ["The valence and conduction bands overlap, by at least 0.49 eV.", "When HSE06 is made self-consistent with spin–orbit coupling, any gap is still under 0.05 eV."]}, "run_times": {"this_property": ["HSE06 single point with band energies (10 atoms, 54 k-points, bands at 8 k-points): 28 s on 32 vCPUs (Intel Xeon).", "HSE06+SOC single point with band energies (10 atoms, 54 k-points, bands at 3 k-points): 2.8 min on 32 vCPUs (AMD EPYC).", "Together these used 1.8 vCPU-hours."]}}